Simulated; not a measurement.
{"formula": "Hg2PaF6", "space_group": "P-31m", "property": "optical response and colour of a metal", "method": {"name": "r²SCAN", "program": "dft", "known_error": "In our tests on 21 metals, its reflectance near 633 nm missed the measured one by 4 percentage points in the median, but by 19 to 28 in copper, TiN and AuAl₂, and in an earlier test by 38 in VN."}, "notes": ["The spectrum is that of independent particles, without local fields or spin–orbit coupling. The free electrons' damping isn't calculated, but taken as 0.1 eV. The transitions between bands are smeared by 0.1 eV, and their lifetimes, which would smooth peaks and dips, are left out.", "A reflectance is a flat surface's at normal incidence, and the colour is that of its mirror reflection in daylight. They and ε are means over polarisations. The film is free-standing and has that mean ε, and the sunlight is AM1.5G. The sphere is far smaller than the wavelength, and a value for a range is a mean over photon energy. The dip is the lowest clear local minimum from 390 to 750 nm, and its place is only rough.", "The lowest plasmon is taken as the first energy at which ε₁ rises through zero with an ε₂ under 2, or under 5 if that zero is sharp. The strongest peak of energy loss can lie far higher.", "The remaining notes are on the crystal's structure and ground state.", "Few compounds of Pa have been made, so a missing competing phase is likelier than usual."], "caution": "The crystal's structure or ground state is in some doubt; see the notes after the results.", "values": {"unscreened_plasma_energy_of_free_electrons_eV": 2.86, "least_unscreened_plasma_energy_over_polarisations_eV": 0.21, "polarisation_of_plasmon_and_onset": "across c", "lowest_plasmon_eV": 1.68, "interband_onset_eV": 2.88, "width_of_clear_window_above_plasmon_eV": 1.2, "reflectance_percent": {"450 nm": 13, "550 nm": 6, "633 nm": 4, "650 nm": 3}, "permittivity_at_633_nm": {"ε1": 2.2, "ε2": 0.16}, "dip_in_reflectance": {"wavelength_nm": 660, "reflectance_percent": 3}, "interband_ε2": {"0.5 eV": 0.0, "0.75 eV": 0.0, "1 eV": 0.0, "1.25 eV": 0.0, "1.5 eV": 0.0, "2 eV": 0.09, "3 eV": 1.9, "5 eV": 0.61}, "colour_CIELAB": {"L*": 31, "a*": 3, "b*": -20, "C*": 20}, "sunlight_absorbed_by_an_opaque_piece_percent": 67, "daylight_through_a_10_nm_film_percent": 96, "width_of_hyperbolic_range_eV": 1.33, "absorption_of_a_small_sphere_in_water_um2_per_um3": {"400 to 700 nm": 2.2, "700 to 1350 nm": 25}, "mean_interband_ε2_from_800_to_2500_nm": 0.0}, "structure": {"cell": {"a": 5.015, "c": 7.385}, "sites": [["Hg", "2c", "1/3", "2/3", 0], ["Pa", "1b", 0, 0, 0.5], ["F", "6k", 0.3322, 0, 0.326]], "relaxed_in": "r²SCAN", "starting_structure": "a calculated one from the Alexandria database"}, "ground_state": {"method": "r²SCAN", "program": "dft", "energy_above_hull_meV_per_atom": 38, "magnetic_order": "none"}, "notes_on_the_results": {"notes": ["The free electrons' plasma energy is 2.86 eV (3.5 across c and 0.2 along c). The plasmon is given for light polarised across c, where the crystal conducts best. With the transitions between bands, the lowest plasmon lies at 1.68 eV, where that polarisation's ε₁ rises through zero and ε₂, with the free electrons' part, is 0.26. By axis, the lowest plasmons are: 1.68 eV across c and none under 8 eV along c.", "Up to 8 eV, the mean ε₂ of the transitions between bands has local peaks of 4.8 at 3.3 eV and 2.1 at 6.0 eV. For light polarised across c, the ε₂ of the transitions between bands first reaches 1 at 2.88 eV. It stays under 1 from the plasmon up to 2.88 eV, which is a clear window of 1.20 eV.", "At 633 nm, depending on the polarisation, it reflects 1% across c and 9% along c, a contrast of 8 points.", "Between 0.5 and 5 eV, a small sphere of it in water absorbs with its most prominent peak at 1.27 eV, where its cross-section for each volume is 152 μm² per μm³ and ε is −3.5 + 0.60i for the polarisation that absorbs most. The sphere's plasmon needs ε₁ near −3.5 and a small ε₂.", "From 0.3 eV, the lowest energy that is looked at, to 1.63 eV the crystal is hyperbolic: ε₁ is negative for one polarisation and positive for another, and in both larger in size than ε₂. The loss matters least at 1.00 eV, where ε is −8.2 + 1.2i across c and 3.4 + 0.00i along c. Its upper end is set by the negative ε₁, and just beyond it ε is −0.27 + 0.28i across c.", "Correlation, which makes the electrons of a narrow f band heavier, is left out, so the real plasma energies are probably lower. Local fields would change ε most for light polarised perpendicular to its layers. r²SCAN misplaces the f levels of Pa, so the transitions from or to them are unreliable.", "The remaining notes are on the crystal's structure and ground state.", "The crystal's relaxation moved far from the starting structure.", "r²SCAN puts the filled 5f levels of protactinium too high and the empty ones too low, which can close a gap. Such salts are usually insulators, so the real crystal may well have a gap."]}, "run_times": {"this_property": ["r²SCAN single point with independent-particle optics (9 atoms, 384 k-points, 108 bands, k·p interpolation between the k-points): 35 s on 4 vCPUs (AMD EPYC)."]}}